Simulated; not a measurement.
{"material": "amorphous Ti₅₃Zr₄₇", "nominal_atomic_percent": {"Ti": 53.0, "Zr": 47.0}, "how_its_cells_were_made": "The learned potential PET-MAD-S 1.6 cooled 6 melts of about 100 atoms (starting temperature 1600 to 1800 K) at 14 to 130 K/ps, with its pressure corrected to DFT's, to 45% of their starting temperature, and then to 300 K in a few ps. VASP, in r²SCAN at one k-point, without spin, then relaxed each glass's atoms and volume at 0 K. So fast a quench leaves more disorder than a real glass has, and the composition may really crystallise or unmix.", "cells": 6, "density": {"method": "The volume that VASP's r²SCAN gave after the learned potential's quench.", "known_error": "Against 31 measured amorphous metals it was 3% high on average, and its root-mean-square error in a change was 9%.", "g_per_cm3": 5.63}, "resistivity": {"method": "Calculated by the Kubo–Greenwood formula, in r²SCAN without spin, by our plane-wave PAW DFT code, at 500 eV on a shifted 3×3×3 mesh. The formula's delta function is broadened to a half-width of 0.1 eV at 1/e of its height. The cells' conductivities are averaged over the axes and then over the cells. The structure is VASP's relaxed one, with no thermal motion, so the temperature enters only by the Fermi function. Spin–orbit coupling, localisation beyond the cell, and a real sample's impurities, voids and surfaces are left out.", "known_error": "It narrowly missed our bar on 93 measured amorphous metals with under 40% of Mn, Fe and Co. It was about 10% low on average, and the root-mean-square error of the logarithm was 26% (32% among films), against 53% for one constant. By a split made afterwards, the 71 that are based on transition metals give 21% against 28%, with 83% of clearly different pairs in the right order, where our bar is 85%. All ten that measure over 300 µΩ cm came out at 0.4 to 0.7 of that. Only one of the 93 held nitrogen, and none was a boride or phosphide of an early transition metal.", "numerical_tests": "In tests on other cells, a 4×4×4 mesh moved seven resistivities by −2 to +7%. In PBEsol, 200 atoms moved three glasses' by about 1%, and raised a better conductor's by 19%. Our own sum on VASP's matrix elements agreed within 3% in three cells, in r²SCAN and PBEsol.", "cautions": ["Some of these results are doubtful; see the notes after them."], "at_300_k_microohm_cm": 165.0, "its_standard_error_over_the_cells": 4.0, "by_cell_microohm_cm": {"1": 177.0, "2": 163.0, "3": 153.0, "4": 173.0, "5": 168.0, "6": 160.0}, "at_other_broadenings_microohm_cm": {"0.05 eV": 167.0, "0.2 eV": 159.0, "0.4 eV": 151.0}, "notes_on_the_results": {"cautions": ["In cell 2, Bragg reflections are stronger than in most of our glasses, and such partial order can lower the resistivity.", "In cell 2, the program found no broadening at which the conductivity is level at 300 K.", "Among the checked alloys that were calculated at 100 to 200 µΩ cm, one constant did as well as this method (22%), so a small difference from another such alloy may not be real."]}}, "thermal_conductivity": {"method": "The electrons' part is from the same Kubo–Greenwood sums, in r²SCAN without spin, by our plane-wave PAW DFT code. The vibrations' part is by the harmonic theory of Allen and Feldman, in r²SCAN without spin, by our plane-wave PAW DFT code. That relaxed the atoms of cells 1 and 2 again, and found the force constants by perturbation theory, at 500 eV and Γ with the levels smeared by 0.2 eV. They were interpolated to 4×4×4 wavevectors, and the theory's delta function was given a standard deviation of 0.51 to 0.52 meV. The structure is frozen at every temperature. Anharmonicity and the long free paths of sound waves are left out.", "known_error": "It failed our check on 17 totals from laboratories, with a root-mean-square error of the logarithm of 44%, against 42% for a guess from one resistivity for all. Without one paper's three Fe–Sn films, whose values are indirect, those are 27 and 39%. By a split made afterwards, the seven non-magnetic ones, all bulk glasses of Zr or Pd, give 9 and 15%, but are too few to judge by. The electrons' part has the resistivity's error. In five non-magnetic glasses the vibrations' part was 0.4 to 0.8 of what the measured total leaves after the Wiedemann–Franz law. Only room temperature was compared.", "cautions": ["Some of these results are doubtful; see the notes after them."], "total_at_300_k_w_per_m_k": 5.15, "electrons_part_at_300_k_w_per_m_k": 4.48, "their_lorenz_number_v2_per_k2": 2.47e-08, "vibrations_part_at_300_k_w_per_m_k": 0.67, "total_by_temperature_w_per_m_k": {"100 K": 2.01, "150 K": 2.83, "200 K": 3.61, "250 K": 4.38, "300 K": 5.15, "400 K": 6.7, "500 K": 8.27, "600 K": 9.87}, "notes_on_the_results": {"cautions": ["In cell 1, some interpolated modes away from Γ are imaginary, and are left out.", "Cell 1: It had an imaginary mode of 11.7 cm⁻¹ at Γ, and was pushed along that and relaxed again."]}}, "thermopower": {"method": "The same Kubo–Greenwood sums, in r²SCAN without spin, by our plane-wave PAW DFT code.", "known_error": "It isn't converged in the mesh or the broadening, and halving or doubling that flipped its sign in about a third of 270 alloys. In three papers' nine glasses, eight of them based on Ca or Ga, its sign was right, and its root-mean-square error was 4 µV/K, against 6 for guessing zero. It didn't follow their changes with composition.", "at_300_k_microvolt_per_k": 3.1, "its_standard_error_over_the_cells": 1.0, "at_other_broadenings_microvolt_per_k": {"0.05 eV": 4.3, "0.2 eV": 2.4}}, "density_of_states": {"method": "Our sums over the same levels, in r²SCAN without spin, by our plane-wave PAW DFT code, each broadened by exp(−x²/s²) with s = 0.15 eV, and counting both spins.", "known_error": "It wasn't checked against measurements. A measured Sommerfeld coefficient is larger than the bare one, by the electrons' coupling to vibrations and spins.", "at_the_fermi_level_per_ev_and_atom": 1.2, "bare_sommerfeld_coefficient_mj_per_k2_and_mole_of_atoms": 2.9, "by_depth_below_the_fermi_level_per_ev_and_atom": {"0.5 eV": 1.48, "1 eV": 1.47, "1.5 eV": 1.17, "2 eV": 0.99, "2.5 eV": 1.06, "3 eV": 0.41, "3.5 eV": 0.28, "4 eV": 0.16, "4.5 eV": 0.11, "5 eV": 0.11, "5.5 eV": 0.06, "6 eV": 0.02, "6.5 eV": 0.0, "7 eV": 0.0, "7.5 eV": 0.0, "8 eV": 0.0}}, "thermodynamics": {"method": "Our harmonic sums over the modes of cells 1 and 2, in r²SCAN without spin, by our plane-wave PAW DFT code, at constant volume and with no part for electrons or spins.", "known_error": "They weren't checked against measurements. They leave out anharmonicity, expansion, the glass transition and the configurational entropy.", "heat_capacity_j_per_g_k": {"100 K": 0.242, "150 K": 0.299, "200 K": 0.325, "250 K": 0.339, "300 K": 0.346, "400 K": 0.355, "500 K": 0.358, "600 K": 0.361}, "vibrational_entropy_at_300_k_j_per_k_and_mole_of_atoms": 35.6, "zero_point_energy_mev_per_atom": 29.0}, "notes_on_the_results": {"remarks": ["4 of the 6 melts showed Bragg peaks at first, and ended amorphous only when cooled again, faster."]}, "run_times": ["r²SCAN ground state and Kubo–Greenwood sums in our DFT code, 6 runs (100 atoms): 373 to 434 s each on 16 vCPUs (AMD EPYC).", "r²SCAN relaxation, perturbation theory and Allen–Feldman sums in our DFT code, 2 runs (100 atoms): 3,989 to 6,934 s each on 16 vCPUs (AMD EPYC)."]}